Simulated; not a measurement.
{"step": "SiF3I* → SiF3* + I*", "face": "NiSi₂(111)", "about": "Part of a network of reactions for the thermal atomic layer deposition of NiSi2 on itself. The slab was cut from the crystal at rev-vdW-DF2's lattice (a = 5.437 Å), and is 10.9 Å thick, with its lowest 50% of atoms held and Si outermost. In rev-vdW-DF2 it had the lowest surface energy of 18 endings of 9 low-index faces that aren't polar, each in its smallest cell, at chemical potentials midway between those of the film's equilibria with its two neighbouring solids. In rev-vdW-DF2's tests of this slab with Cl, CO and an adatom, a finer k-mesh than the energies' moved an energy of adsorption by up to 0.02 eV (2.5%), a wider cell (where the site was the same) by 0.009 eV (1.1%), and more held layers by 0.01 eV (1.2%), where the percentages are of those energies' mean size.", "method": "Plane-wave PAW DFT in our DFT code. rev-vdW-DF2 made the structures and vibrations, from starts that learned potentials proposed, and r²SCAN+rVV10, optB88-vdW and RPBE are single points on those structures. optB88-vdW is close kin to rev-vdW-DF2, so their agreement shows little, and RPBE has no dispersion, so it binds large fragments too weakly. A star marks what is adsorbed. Each fragment is alone in its cell on a clean face, where a film that grows is crowded and rough. Energies are electronic, with no zero-point energy unless they say so. The slab is Ni36Si72, with its lowest 54 atoms held, in a cell of 1.15 nm² by 30 Å, with a dipole correction. Its k-mesh is 2×2 shifted for structures and 3×3 shifted for energies, which are extrapolated from a Gaussian smearing of 0.2 eV. Each energy had a search for lower electronic states. rev-vdW-DF2's also tested for a magnet, and the other methods have spin only where it found one. Wavenumbers are with the slab held still, so by the reduced mass the stretch of a bond to one of its atoms is too low, by up to about half where that atom is much the lighter. Reactants and products are each at their lowest found, and apart, from runs that aren't among those timed here. For a metal complex that any cycle doses, a whole silane, H2, O2, O3 and N2O, that is only among the forms in which it lands from the gas. Free molecules and solids were relaxed in rev-vdW-DF2 too, in cells and meshes of their own, and each method has one cutoff for them and the slab. Atoms count as bonded within 1.22 times the sum of their covalent radii plus 0.1 Å, and hollows of different stacking aren't told apart.", "search": "The learned potential PET-MAD began 18 scans and 40 guesses with the bonds half made, and refined the lowest, which it also tried at 24 other places. Another learned potential climbed from 32 copies of the lowest tops. DFT tried 3 of the lowest paths, and a lower one may exist. Moves between sites and conformers are taken to be faster than the step. One calculator jumped between all these structures, which is the likely cause of any warning on its trajectory's energy.", "known_errors": ["Against 15 barriers of small molecules on Ru, Rh, Ir and NiAl, derived from measurements (three are those of functionals that match molecular beams, one of them RPBE), the mean absolute error was 0.41 eV (46% of the mean size) in rev-vdW-DF2, 0.50 (55%) in r²SCAN+rVV10, 0.35 (39%) in optB88-vdW and 0.16 (18%) in RPBE. On average rev-vdW-DF2 put the 7 from the gas 0.56 eV (77%) too low, the 5 splittings on the surface 0.29 eV (31%) too low and the 3 recombinations 0.28 eV (22%) too high. In rev-vdW-DF2, 29 differences between them of over 0.2 eV (0.87 on average) were 58% off, and 86% had the right sign. So rev-vdW-DF2 missed our pass mark (0.2 eV and 25%, with differences under 50% off and 85% right in sign). RPBE met it. Trends between faces are barely tested. No measured case had a halogen, a precursor or a large ligand, or was on Mo or a silicide.", "A random 162 steps were searched again on PET-MAD alone, about three times as hard and from another seed. In rev-vdW-DF2 its top was over 0.1 eV lower (about 14% of a typical barrier) in 24, and that much higher in 11. Only 10 of the lower ones were converged saddles that lead to the products, and those were at most 0.5 eV lower.", "As a test of the program alone, VASP made r²SCAN+rVV10 single points on the same structures for 1099 steps of smaller fragments without spin. Its barriers differed from our DFT code's by a mean 0.004 eV (0.6% of their mean size), and by at most 0.03."], "outcome": "The top is a saddle that was converged on DFT's forces, with a negative curvature along its mode. DFT relaxations from its two sides gave the structures before and after it. Those could stop at 0.05 eV/Å, so either may be a shelf and no true minimum.", "top_above_the_reactants_eV": {"rev-vdW-DF2": 0.35, "r²SCAN+rVV10": 0.42, "optB88-vdW": 0.35, "RPBE": 0.61, "range": "0.26 eV, 60% of their mean size (0.07 eV without RPBE)"}, "top_above_the_free_molecule_eV": {"rev-vdW-DF2": 0.02, "r²SCAN+rVV10": 0.05, "optB88-vdW": -0.09, "RPBE": 0.77, "range": "0.86 eV, 370% of their mean size (0.14 eV without RPBE)", "signs": "differ"}, "reaction_energy_eV": {"rev-vdW-DF2": -1.04, "r²SCAN+rVV10": -1.16, "optB88-vdW": -1.04, "RPBE": -0.87, "range": "0.29 eV, 28% of their mean size (0.12 eV without RPBE)", "signs": "agree"}, "rates": {"about": "By transition-state theory, at kT/h over the highest in free energy of the top and the two sides, with no tunnelling, diffusion or count of equivalent paths. Where two fragments meet, a constant is per site, and is to be multiplied by both coverages. The adsorbate's atoms vibrate harmonically on a rigid slab, with imaginary modes and those under 50 cm⁻¹ raised to that, which understates the entropy of what is loosely bound.", "°C": [200, 300, 400], "forward": {"rev-vdW-DF2_zero_point_change_to_the_top_eV": -0.02, "rev-vdW-DF2_prefactor_over_the_top_at_300_°C_per_s": "1.3e+12", "log10_rate_constant_per_s": {"rev-vdW-DF2": [8.6, 9.2, 9.7], "r²SCAN+rVV10": [7.9, 8.6, 9.2], "optB88-vdW": [8.7, 9.3, 9.7], "RPBE": [5.8, 7.0, 7.7], "range": [2.9, 2.3, 2.0], "range_without_RPBE": [0.8, 0.7, 0.5]}}, "backward": {"rev-vdW-DF2_zero_point_change_to_the_top_eV": -0.02, "rev-vdW-DF2_prefactor_over_the_top_at_300_°C_per_s": "1.7e+12", "log10_rate_constant_per_s": {"rev-vdW-DF2": [-2.4, 0.2, 2.0], "r²SCAN+rVV10": [-4.4, -1.5, 0.6], "optB88-vdW": [-2.4, 0.1, 1.9], "RPBE": [-3.4, -0.6, 1.3], "range": [2.0, 1.7, 1.4], "range_without_RPBE": [2.0, 1.7, 1.4]}}, "from_the_gas": {"about": "Of an ideal gas that is trapped at every collision, and then either leaves or takes this step, on 15 sites a nm².", "collisions_per_site_and_s_at_10_Pa": [5500.0, 5000.0, 4600.0], "log10_chance_per_collision": {"rev-vdW-DF2": [-4.7, -4.5, -4.3], "r²SCAN+rVV10": [-5.0, -4.7, -4.5], "optB88-vdW": [-3.5, -3.5, -3.5], "RPBE": [-12.7, -11.1, -9.9], "range": [9.2, 7.6, 6.4], "range_without_RPBE": [1.5, 1.2, 1.0]}}}, "in_rev-vdW-DF2": {"apart": {"SiF3I*": "no bond to the slab", "SiF3*": "Si to 1 Si", "I*": "I to 1 Si"}, "along_the_path": {"before": {"eV_against_the_top_on_the_structures_mesh": -0.37, "parting_Si2–I5_Å": 2.4, "bonded": "no bond to the slab"}, "top": {"eV_against_the_top_on_the_structures_mesh": 0.0, "parting_Si2–I5_Å": 2.57, "bonded": "Si to 1 Si"}, "after": {"eV_against_the_top_on_the_structures_mesh": -1.32, "parting_Si2–I5_Å": 4.27, "bonded": "Si to 1 Si; I to 1 Si"}}, "at_the_top": {"bonds_to_the_slab_Å": {"Si2–Si(s)": [2.66]}, "own_bonds_Å": {"F1–Si2": 1.61, "Si2–F3": 1.62, "Si2–F4": 1.62, "Si2–I5": 2.57}, "bader_charge_e": -0.26, "bader_charges_e": {"F1": -0.85, "Si2": 2.68, "F3": -0.86, "F4": -0.86, "I5": -0.37}, "work_function_eV": {"clean": 4.74, "with_it": 5.57}, "largest_move_of_a_slab_atom_Å": 0.1, "wavenumbers_cm-1": "54i 16 28 33 71 73 121 171 197 248 352 409 729 818 863", "structure_Å": "F1 0.00 0.00 4.36; Si2 0.07 -0.04 2.75; F3 -1.32 -0.82 2.49; F4 0.03 1.56 2.49; I5 2.30 -1.29 2.84; Si(s) 0.26 -0.16 0.10"}}, "notes": ["SiF3I* is taken as it lands from the gas, with no full bond from its Si to the slab. A form with one may be much lower, and may be the one in which it lands on another face.", "In RPBE the reactant lies above the free molecule at this structure, so that method's rates here mean little."], "run_times": ["a search for a fragment's poses with the learned potential PET-MAD (113 atoms): 690 s on 16 vCPUs (AMD EPYC).", "a search for a step's saddles with the learned potential PET-MAD (113 atoms): 4,622 s on 16 vCPUs (Intel Xeon).", "rev-vdW-DF2 search for a saddle and its ends in our DFT code, with the learned potential PET-MAD choosing the steps, 2 runs (113 atoms): 993 to 1,009 s each on 16 vCPUs (Intel Xeon).", "rev-vdW-DF2 relaxation of a slab in our DFT code (108 atoms): 33 s on 16 vCPUs (AMD EPYC).", "rev-vdW-DF2 single point on a slab in our DFT code, with a search for lower electronic states, 3 runs (108 to 113 atoms): 26 to 717 s each on 16 vCPUs (AMD EPYC, Intel Xeon).", "r²SCAN+rVV10 single point on a slab in our DFT code, with a search for lower electronic states, 2 runs (108 to 113 atoms): 154 to 220 s each on 16 vCPUs (AMD EPYC).", "optB88-vdW single point on a slab in our DFT code, with a search for lower electronic states, 2 runs (108 to 113 atoms): 47 to 78 s each on 16 vCPUs (AMD EPYC).", "RPBE single point on a slab in our DFT code, with a search for lower electronic states, 2 runs (108 to 113 atoms): 34 to 71 s each on 16 vCPUs (AMD EPYC, Intel Xeon).", "searches for saddles and their ends with a learned potential, and not DFT (113 atoms): 30 s on one shared H100.", "rev-vdW-DF2 force constants of an adsorbate by finite differences in our DFT code (113 atoms): 755 s on 16 vCPUs (Intel Xeon)."]}